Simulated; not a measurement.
{"formula": "C8H8O5", "space_group": "P-1", "property": "spin–orbit splittings at the band edges", "method": {"name": "r²SCAN with spin–orbit coupling", "program": "dft", "known_error": "In our tests on 11 semiconductors with no atom heavier than tellurium, r²SCAN's split-off energies were typically 5% under the measured ones (in Carrier and Wei, arXiv:cond-mat/0403409), while its gaps are usually too narrow, and its spin splittings have had only one test against measurement (Sakano et al., arXiv:1205.3005)."}, "notes": ["The bands, and so the gap, were made self-consistent with spin–orbit coupling, with no atom moved.", "The crystal has an inversion, which with time reversal keeps every level twofold, so no band's spins are split.", "Coordinates of k are in the reciprocal axes of the conventional cell.", "The remaining notes are on the crystal's structure and ground state.", "In a crystal of molecules, the gap in r²SCAN+rVV10 was typically 35 to 45% narrower than by G₀W₀ in our tests."], "structure": {"cell": {"a": 6.804, "b": 7.38, "c": 8.944, "alpha": 110.98, "beta": 92.89, "gamma": 110.36}, "sites": [["C", "2i", 0.0691, 0.384, 0.1533], ["C", "2i", 0.1413, 0.7046, 0.3306], ["C", "2i", 0.1541, 0.3933, 0.2985], ["C", "2i", 0.1751, 0.209, 0.3147], ["C", "2i", 0.2021, 0.6053, 0.4154], ["C", "2i", 0.2939, 0.7038, 0.5895], ["C", "2i", 0.4058, 0.0165, 0.8301], ["C", "2i", 0.4167, 0.2372, 0.8781], ["H", "2i", 0.0104, 0.2593, 0.0324], ["H", "2i", 0.1474, 0.8623, 0.3643], ["H", "2i", 0.2576, 0.2366, 0.8548], ["H", "2i", 0.2852, 0.3749, 0.5473], ["H", "2i", 0.3005, 0.9337, 0.8934], ["H", "2i", 0.4373, 0.9889, 0.1494], ["H", "2i", 0.4848, 0.3257, 1.0086], ["H", "2i", 0.4826, 0.6832, 0.1891], ["O", "2i", 0.0609, 0.5715, 0.1723], ["O", "2i", 0.1252, 0.0419, 0.1969], ["O", "2i", 0.2476, 0.2281, 0.4624], ["O", "2i", 0.3166, 0.9028, 0.6558], ["O", "2i", 0.343, 0.6123, 0.6671]], "relaxed_in": "r²SCAN+rVV10", "starting_structure": "a measured one from the Crystallography Open Database"}, "values": {"r²SCAN_gap_without_the_coupling_eV": 3.81, "r²SCAN_gap_with_the_coupling_eV": 3.81, "valence_top_at": "zone-boundary point k = (0.5, −0.5, 0.5)", "conduction_bottom_at": "zone-boundary point k = (0.5, −0.5, 0.5)", "valence_spin_splitting_meV": 0, "valence_spin_splitting_coefficient_α_eV_Å": 0, "conduction_spin_splitting_meV": 0, "conduction_spin_splitting_coefficient_α_eV_Å": 0}, "ground_state": {"method": "r²SCAN+rVV10", "program": "dft", "energy_above_hull_meV_per_atom": 225, "magnetic_order": "none"}, "notes_on_the_results": {"notes": ["Without the coupling, neither edge is a threefold level that lies clear of the other bands, so no split-off energy is given.", "The remaining notes are on the crystal's structure and ground state.", "Its volume ends 6% smaller than in the measured structure from which it began. The calculation leaves out thermal and zero-point expansion."]}, "run_times": {"this_property": ["r²SCAN single point, 2 runs (42 atoms): 6 s (36 k-points) and 14 s (120 k-points) on 16 vCPUs (AMD EPYC).", "r²SCAN single point with band energies, 3 runs (42 atoms, 36 k-points): from 9 s (bands at 24 k-points) to 17 s (bands at 105 k-points) on 16 vCPUs (AMD EPYC), summing to 36 s.", "r²SCAN+SOC single point with band energies (42 atoms, 36 k-points, with a search for the band edges over many further k-points): 16 s on 16 vCPUs (AMD EPYC).", "Together these used 19 vCPU-minutes."]}}